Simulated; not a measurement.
{"series": "XPS lines: interstitial H in a stack of HfO₂/SiO₂ on Si₀.₇₅Ge₀.₂₅(001), by its depth at interface 4, the lower (001) face of Si₀.₇₅Ge₀.₂₅ under SiO₂", "what_changes": "its depth. The atom with the hole differs too, as each member says", "about": "These values are gathered from the members' own records, and the series may have further members that aren't given here. A pair of members is compared in the methods that have both. The methods disagree on it if two put it in opposite orders, each by more than any stated margin, and it's otherwise too close to tell if one is within that margin. Signs are counted likewise. A percentage is null where the mean size is within the margin. Agreement between methods doesn't show that they're right.", "quantities": [{"quantity": "the change that the defect makes in an atom's O 1s binding energy, in eV, with the defect in charge +1", "methods_and_checks": ["XPS binding energies by ΔSCF in VASP 6.6.1, with plane waves to 420 eV and PAW potentials, in the screened hybrid HSE06, the meta-GGA r²SCAN and the GGA PBEsol, each self-consistent. A binding energy is the total energy with one core electron taken from one atom, less the ground state's, with the atoms held. The valence electrons relax about the hole. The hole is spherical and has no spin, and the other core electrons are frozen, so there are no multiplets, spin–orbit splittings, satellites or widths. The structures were relaxed beforehand in our DFT code's HSE06. The runs have the one k-point (¼, ¼, ¼). The electron leaves the cell, and the hole's periodic images are removed by this study's own solution of Komsa and Pasquarello's model, with the layers' calculated optical permittivities. That leaves a lone hole at its nearest interface, with the thick layer on each side going on for ever, and with any layer of under 8.5 Å between them as it is. No layer has free carriers. The defect has the lowest form that a search found near its site, from starts that were built by rule or proposed by learned potentials. It's named as it was built, and its bonds show what it became. Only a few of the added and near atoms have a hole. Most near ones were picked for a bond to an added atom or for the largest change of their potential in our DFT code, so they aren't typical. Each charge has the spin that a search for lower electronic states found in our DFT code, and keeps it with the hole. Of the charges that stayed at the defect, those given are up to three that HSE06 has lowest as the Fermi level crosses the gap of Si₀.₇₅Ge₀.₂₅, with the one at its top, and the neutral one of a bare O vacancy. None under −4 was tried, and those over +4 only for some impurities and added protons. The defect's own images are removed by that model too, with static permittivities, and its cell is lined up with the clean stack at the far atoms. Each binding energy is calculated as a difference from the same line in a gas, and put on an absolute scale by the measured O 1s at 539.9 eV in H₂O (as given in Huang, J. Chem. Theory Comput., 20, 7990, 2024). A shift uses no measured value. The valence edge of Si₀.₇₅Ge₀.₂₅ is its bulk's, at the layer's middle in the clean stack, in each functional's own bands, and a crystal's includes spin–orbit coupling. Its distance from this cell's last filled level is our DFT code's, with r²SCAN's for PBEsol. A measurement from the Fermi level is higher by that level's height over the edge. Against measurements, this study's HSE06 values (r²SCAN's at metals) were off on average by 0.32 eV (28.4%) in 55 shifts of atoms at interfaces or defects (with the right sign in 50 of the 51 of 0.3 eV or more), 0.33 eV (12.1%) in 16 shifts between layers (with the right sign in 16 of the 16 of 0.3 eV or more) and 0.42 eV (42% of a typical shift of 1 eV) in 38 lines counted from another element's or from a metal's Fermi level. Our marks are 25% with nine right signs in ten for each of the first two groups, and 0.5 eV for the third. By those, the first misses. Without GeO₂'s values, whose miss led us to change Ge's PAW file, the first group was 0.29 eV (26.6%) off, and the first misses. 49 more measured values have no calculated one. A measured peak's assignment to a bonding is itself often inferred, and some were measured on another shell, as Ga's and Ge's 3d. Of the shifts in the first two groups, O's 12 were 0.50 eV (32.1%) off. As a test of the frozen core, HSE06's shifts between gas molecules were set against all-electron ΔSCF in PySCF: O 1s was, on average over 15 shifts, 0.02 eV (1%) off. Each value is one atom's, in one small model, and atoms of one bonding differ by a few tenths of an eV in a glass. The core is frozen but for the hole."], "members": [{"member": "interstitial H, 2.8 Å into the amorphous SiO₂ from interface 3: O157, bonded to the added H, with bonds to one H, one Hf and one Si", "HSE06": 3.13, "r²SCAN": 3.07, "PBEsol": 2.85}, {"member": "interstitial H, 2.8 Å into the amorphous SiO₂ from interface 3: O276, 2.7 Å from the defect's centre, with bonds to two Si", "HSE06": 0.44, "r²SCAN": 0.42, "PBEsol": 0.33}, {"member": "interstitial H, 2.0 Å into the amorphous SiO₂ from interface 4: O155, bonded to the added H, with bonds to one H, one Hf and one Si", "HSE06": 2.86, "r²SCAN": 2.83, "PBEsol": 2.61}], "agreement": {"margin": 0.1, "all methods": {"on_each_member's_sign": {"agree": 3, "disagree": 0}, "on_each_pair's_order": {"agree": 3, "disagree": 0}}, "r²SCAN against HSE06": {"on_each_member's_sign": {"agree": 3, "disagree": 0}, "on_each_pair's_order": {"agree": 3, "disagree": 0}, "mean_difference": -0.0367, "mean_absolute_difference_as_percent_of_the_mean_size": 1.7, "mean_absolute_difference_in_changes_between_members_as_percent_of_their_mean_size": 1.5}, "PBEsol against HSE06": {"on_each_member's_sign": {"agree": 3, "disagree": 0}, "on_each_pair's_order": {"agree": 3, "disagree": 0}, "mean_difference": -0.213, "mean_absolute_difference_as_percent_of_the_mean_size": 10.0, "mean_absolute_difference_in_changes_between_members_as_percent_of_their_mean_size": 6.3}}}, {"quantity": "the change that the defect makes in an atom's Si 2p binding energy, in eV, with the defect in charge +1", "methods_and_checks": ["XPS binding energies by ΔSCF in VASP 6.6.1, with plane waves to 420 eV and PAW potentials, in the screened hybrid HSE06, the meta-GGA r²SCAN and the GGA PBEsol, each self-consistent. A binding energy is the total energy with one core electron taken from one atom, less the ground state's, with the atoms held. The valence electrons relax about the hole. The hole is spherical and has no spin, and the other core electrons are frozen, so there are no multiplets, spin–orbit splittings, satellites or widths. The structures were relaxed beforehand in our DFT code's HSE06. The runs have the one k-point (¼, ¼, ¼). The electron leaves the cell, and the hole's periodic images are removed by this study's own solution of Komsa and Pasquarello's model, with the layers' calculated optical permittivities. That leaves a lone hole at its nearest interface, with the thick layer on each side going on for ever, and with any layer of under 8.5 Å between them as it is. No layer has free carriers. The defect has the lowest form that a search found near its site, from starts that were built by rule or proposed by learned potentials. It's named as it was built, and its bonds show what it became. Only a few of the added and near atoms have a hole. Most near ones were picked for a bond to an added atom or for the largest change of their potential in our DFT code, so they aren't typical. Each charge has the spin that a search for lower electronic states found in our DFT code, and keeps it with the hole. Of the charges that stayed at the defect, those given are up to three that HSE06 has lowest as the Fermi level crosses the gap of Si₀.₇₅Ge₀.₂₅, with the one at its top, and the neutral one of a bare O vacancy. None under −4 was tried, and those over +4 only for some impurities and added protons. The defect's own images are removed by that model too, with static permittivities, and its cell is lined up with the clean stack at the far atoms. Each binding energy is calculated as a difference from the same line in a gas, and put on an absolute scale by the measured Si 2p at 107.3 eV in SiH₄ (as given in Ozaki, arXiv:1607.05544, 2016). A shift uses no measured value. The valence edge of Si₀.₇₅Ge₀.₂₅ is its bulk's, at the layer's middle in the clean stack, in each functional's own bands, and a crystal's includes spin–orbit coupling. Its distance from this cell's last filled level is our DFT code's, with r²SCAN's for PBEsol. A measurement from the Fermi level is higher by that level's height over the edge. Against measurements, this study's HSE06 values (r²SCAN's at metals) were off on average by 0.32 eV (28.4%) in 55 shifts of atoms at interfaces or defects (with the right sign in 50 of the 51 of 0.3 eV or more), 0.33 eV (12.1%) in 16 shifts between layers (with the right sign in 16 of the 16 of 0.3 eV or more) and 0.42 eV (42% of a typical shift of 1 eV) in 38 lines counted from another element's or from a metal's Fermi level. Our marks are 25% with nine right signs in ten for each of the first two groups, and 0.5 eV for the third. By those, the first misses. Without GeO₂'s values, whose miss led us to change Ge's PAW file, the first group was 0.29 eV (26.6%) off, and the first misses. 49 more measured values have no calculated one. A measured peak's assignment to a bonding is itself often inferred, and some were measured on another shell, as Ga's and Ge's 3d. Of the shifts in the first two groups, Si's 36 were 0.20 eV (10.8%) off. As a test of the frozen core, HSE06's shifts between gas molecules were set against all-electron ΔSCF in PySCF: Si 2p was, on average over 5 shifts, 0.26 eV (12%) too large. Each value is one atom's, in one small model, and atoms of one bonding differ by a few tenths of an eV in a glass. The core is frozen but for the hole."], "members": [{"member": "interstitial H, 2.8 Å into the amorphous SiO₂ from interface 3: Si243, 2.7 Å from the defect's centre, with bonds to four O", "HSE06": 0.35, "r²SCAN": 0.31}, {"member": "interstitial H, 2.0 Å into the amorphous SiO₂ from interface 4: Si203, 2.2 Å from the defect's centre, with bonds to four O", "HSE06": 0.92, "r²SCAN": 0.88, "PBEsol": 0.79}, {"member": "interstitial H, 2.0 Å into the amorphous SiO₂ from interface 4: Si4, 3.0 Å from the defect's centre, with bonds to two Ge, one H and one O", "HSE06": 0.35, "r²SCAN": 0.33, "PBEsol": 0.28}], "agreement": {"margin": 0.1, "all methods": {"on_each_member's_sign": {"agree": 3, "disagree": 0}, "on_each_pair's_order": {"agree": 2, "disagree": 0, "too_close_to_tell": 1}}, "r²SCAN against HSE06": {"on_each_member's_sign": {"agree": 3, "disagree": 0}, "on_each_pair's_order": {"agree": 2, "disagree": 0, "too_close_to_tell": 1}, "mean_difference": -0.0333, "mean_absolute_difference_as_percent_of_the_mean_size": 6.2, "mean_absolute_difference_in_changes_between_members_as_percent_of_their_mean_size": 3.5}, "PBEsol against HSE06": {"on_each_member's_sign": {"agree": 2, "disagree": 0}, "on_each_pair's_order": {"agree": 1, "disagree": 0}, "mean_difference": -0.1, "mean_absolute_difference_as_percent_of_the_mean_size": 15.7, "mean_absolute_difference_in_changes_between_members_as_percent_of_their_mean_size": 10.5}}}, {"quantity": "the change that the defect makes in an atom's O 1s binding energy, in eV, with the defect in charge −1", "methods_and_checks": ["XPS binding energies by ΔSCF in VASP 6.6.1, with plane waves to 420 eV and PAW potentials, in the screened hybrid HSE06, the meta-GGA r²SCAN and the GGA PBEsol, each self-consistent. A binding energy is the total energy with one core electron taken from one atom, less the ground state's, with the atoms held. The valence electrons relax about the hole. The hole is spherical and has no spin, and the other core electrons are frozen, so there are no multiplets, spin–orbit splittings, satellites or widths. The structures were relaxed beforehand in our DFT code's HSE06. The runs have the one k-point (¼, ¼, ¼). The electron leaves the cell, and the hole's periodic images are removed by this study's own solution of Komsa and Pasquarello's model, with the layers' calculated optical permittivities. That leaves a lone hole at its nearest interface, with the thick layer on each side going on for ever, and with any layer of under 8.5 Å between them as it is. No layer has free carriers. The defect has the lowest form that a search found near its site, from starts that were built by rule or proposed by learned potentials. It's named as it was built, and its bonds show what it became. Only a few of the added and near atoms have a hole. Most near ones were picked for a bond to an added atom or for the largest change of their potential in our DFT code, so they aren't typical. Each charge has the spin that a search for lower electronic states found in our DFT code, and keeps it with the hole. Of the charges that stayed at the defect, those given are up to three that HSE06 has lowest as the Fermi level crosses the gap of Si₀.₇₅Ge₀.₂₅, with the one at its top, and the neutral one of a bare O vacancy. None under −4 was tried, and those over +4 only for some impurities and added protons. The defect's own images are removed by that model too, with static permittivities, and its cell is lined up with the clean stack at the far atoms. Each binding energy is calculated as a difference from the same line in a gas, and put on an absolute scale by the measured O 1s at 539.9 eV in H₂O (as given in Huang, J. Chem. Theory Comput., 20, 7990, 2024). A shift uses no measured value. The valence edge of Si₀.₇₅Ge₀.₂₅ is its bulk's, at the layer's middle in the clean stack, in each functional's own bands, and a crystal's includes spin–orbit coupling. Its distance from this cell's last filled level is our DFT code's, with r²SCAN's for PBEsol. A measurement from the Fermi level is higher by that level's height over the edge. Against measurements, this study's HSE06 values (r²SCAN's at metals) were off on average by 0.32 eV (28.4%) in 55 shifts of atoms at interfaces or defects (with the right sign in 50 of the 51 of 0.3 eV or more), 0.33 eV (12.1%) in 16 shifts between layers (with the right sign in 16 of the 16 of 0.3 eV or more) and 0.42 eV (42% of a typical shift of 1 eV) in 38 lines counted from another element's or from a metal's Fermi level. Our marks are 25% with nine right signs in ten for each of the first two groups, and 0.5 eV for the third. By those, the first misses. Without GeO₂'s values, whose miss led us to change Ge's PAW file, the first group was 0.29 eV (26.6%) off, and the first misses. 49 more measured values have no calculated one. A measured peak's assignment to a bonding is itself often inferred, and some were measured on another shell, as Ga's and Ge's 3d. Of the shifts in the first two groups, O's 12 were 0.50 eV (32.1%) off. As a test of the frozen core, HSE06's shifts between gas molecules were set against all-electron ΔSCF in PySCF: O 1s was, on average over 15 shifts, 0.02 eV (1%) off. Each value is one atom's, in one small model, and atoms of one bonding differ by a few tenths of an eV in a glass. The core is frozen but for the hole."], "members": [{"member": "interstitial H, 2.0 Å into the amorphous SiO₂ from interface 4: O157, 2.8 Å from the defect's centre, with bonds to one Hf and one Si", "note": "With the defect in charge −1, O276 lies 1.4 Å from its own site in the clean stack.", "HSE06": -0.4, "r²SCAN": -0.41}, {"member": "interstitial H, 2.0 Å into the amorphous SiO₂ from interface 4: O276, 2.6 Å from the defect's centre, with bonds to one Hf and one Si", "note": "With the defect in charge −1, O276 lies 1.4 Å from its own site in the clean stack.", "HSE06": -2.38, "r²SCAN": -2.38, "PBEsol": -2.23}, {"member": "interstitial H, 1.3 Å into the amorphous SiO₂ from interface 4: O155, 3.0 Å from the defect's centre, with bonds to one Hf and one Si", "note": "Going by the potential at this atom in our DFT code's HSE06, a cell of twice the area would add -0.11 eV to its line.", "HSE06": -0.05, "r²SCAN": -0.05, "PBEsol": -0.02}]}, {"quantity": "the change that the defect makes in an atom's Si 2p binding energy, in eV, with the defect in charge −1", "methods_and_checks": ["XPS binding energies by ΔSCF in VASP 6.6.1, with plane waves to 420 eV and PAW potentials, in the screened hybrid HSE06, the meta-GGA r²SCAN and the GGA PBEsol, each self-consistent. A binding energy is the total energy with one core electron taken from one atom, less the ground state's, with the atoms held. The valence electrons relax about the hole. The hole is spherical and has no spin, and the other core electrons are frozen, so there are no multiplets, spin–orbit splittings, satellites or widths. The structures were relaxed beforehand in our DFT code's HSE06. The runs have the one k-point (¼, ¼, ¼). The electron leaves the cell, and the hole's periodic images are removed by this study's own solution of Komsa and Pasquarello's model, with the layers' calculated optical permittivities. That leaves a lone hole at its nearest interface, with the thick layer on each side going on for ever, and with any layer of under 8.5 Å between them as it is. No layer has free carriers. The defect has the lowest form that a search found near its site, from starts that were built by rule or proposed by learned potentials. It's named as it was built, and its bonds show what it became. Only a few of the added and near atoms have a hole. Most near ones were picked for a bond to an added atom or for the largest change of their potential in our DFT code, so they aren't typical. Each charge has the spin that a search for lower electronic states found in our DFT code, and keeps it with the hole. Of the charges that stayed at the defect, those given are up to three that HSE06 has lowest as the Fermi level crosses the gap of Si₀.₇₅Ge₀.₂₅, with the one at its top, and the neutral one of a bare O vacancy. None under −4 was tried, and those over +4 only for some impurities and added protons. The defect's own images are removed by that model too, with static permittivities, and its cell is lined up with the clean stack at the far atoms. Each binding energy is calculated as a difference from the same line in a gas, and put on an absolute scale by the measured Si 2p at 107.3 eV in SiH₄ (as given in Ozaki, arXiv:1607.05544, 2016). A shift uses no measured value. The valence edge of Si₀.₇₅Ge₀.₂₅ is its bulk's, at the layer's middle in the clean stack, in each functional's own bands, and a crystal's includes spin–orbit coupling. Its distance from this cell's last filled level is our DFT code's, with r²SCAN's for PBEsol. A measurement from the Fermi level is higher by that level's height over the edge. Against measurements, this study's HSE06 values (r²SCAN's at metals) were off on average by 0.32 eV (28.4%) in 55 shifts of atoms at interfaces or defects (with the right sign in 50 of the 51 of 0.3 eV or more), 0.33 eV (12.1%) in 16 shifts between layers (with the right sign in 16 of the 16 of 0.3 eV or more) and 0.42 eV (42% of a typical shift of 1 eV) in 38 lines counted from another element's or from a metal's Fermi level. Our marks are 25% with nine right signs in ten for each of the first two groups, and 0.5 eV for the third. By those, the first misses. Without GeO₂'s values, whose miss led us to change Ge's PAW file, the first group was 0.29 eV (26.6%) off, and the first misses. 49 more measured values have no calculated one. A measured peak's assignment to a bonding is itself often inferred, and some were measured on another shell, as Ga's and Ge's 3d. Of the shifts in the first two groups, Si's 36 were 0.20 eV (10.8%) off. As a test of the frozen core, HSE06's shifts between gas molecules were set against all-electron ΔSCF in PySCF: Si 2p was, on average over 5 shifts, 0.26 eV (12%) too large. Each value is one atom's, in one small model, and atoms of one bonding differ by a few tenths of an eV in a glass. The core is frozen but for the hole."], "members": [{"member": "interstitial H, 2.0 Å into the amorphous SiO₂ from interface 4: Si243, bonded to the added H, with bonds to three O and one H", "note": "With the defect in charge −1, O276 lies 1.4 Å from its own site in the clean stack.", "HSE06": -1.51, "r²SCAN": -1.48, "PBEsol": -1.33}, {"member": "interstitial H, 1.3 Å into the amorphous SiO₂ from interface 4: Si203, 3.8 Å from the defect's centre, with bonds to four O", "HSE06": -0.07, "r²SCAN": -0.06, "PBEsol": -0.02}, {"member": "interstitial H, 1.3 Å into the amorphous SiO₂ from interface 4: Si4, bonded to the added H, with bonds to two H, one Ge and one O", "PBEsol": -0.3}]}]}